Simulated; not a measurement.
{"formula": "CaAg2O4", "space_group": "I4_1/a", "property": "point defect", "of": {"defect": "Ca vacancy"}, "method": {"name": "r²SCAN supercell at one k-point, searched from several starting structures in PBEsol, corrected for its size, and set against HSE06's band edges", "program": "VASP 6.6.1, with our DFT code for the band edges and the permittivity, and pydefect 0.10.1 for the correction"}, "notes": ["Charges from +4 to −2 were calculated, in a supercell of 70 atoms whose images lie 10.1 Å apart. There, at one mean-value k-point, away from Γ, VASP relaxed 58 defect structures with PBEsol, and then, with r²SCAN, the best at each charge that the defect held. A relaxation stops, often at its first step in the second functional, once it is predicted to gain under 4 meV more in the first or 8 meV in the second, and that gain is counted. One that runs out of steps may have up to 50 meV left. The size correction (after Kumagai and Oba) uses a static permittivity of 10.5 to 13.5 by axis.", "At a charge of 0 or above, the vacancy's holes can bond the anions around it in many ways. So further starting structures brought those anions together, or moved one towards the empty site. The most promising new structures, if any, were also relaxed in r²SCAN, and count where it finds them clearly lower. A still lower one isn't ruled out.", "The remaining notes are on the crystal's structure and ground state.", "In our tests on oxides and fluorides of Cu or Ag that is beyond divalent, the gap in r²SCAN was typically 45 to 65% narrower than HSE06's, which may itself be too wide."], "caution": "Some of these results are doubtful; see the notes after them.", "values": {"host_band_gap_eV": 2.48, "stable_charges": null, "transition_levels": [{"charges": "+2/+1", "above_valence_band_eV": null, "below_conduction_band_eV": null}, {"charges": "+1/0", "above_valence_band_eV": null, "below_conduction_band_eV": null}, {"charges": "0/-1", "above_valence_band_eV": null, "below_conduction_band_eV": null}, {"charges": "-1/-2", "above_valence_band_eV": null, "below_conduction_band_eV": null}], "formation_energy_with_fermi_level_at_valence_band_top_eV": {"+2": null, "+1": null, "0": null, "-1": null, "-2": 8.15}, "formation_energy_with_fermi_level_in_mid_gap_eV": null, "growth_for_these_energies": {"chemical_potentials_from_elements_at_0_K_eV": {"Ca": -6.1}, "in_equilibrium_with": ["solid CaAgO₂ (structure by analogy)", "solid Ag₃O from the Materials Project"]}, "unpaired_electrons": {"+2": 2, "+1": 1, "0": 0, "-1": 1, "-2": 0}}, "structure": {"origin_choice": 2, "cell": {"a": 5.939, "c": 10.056}, "sites": [["Ag", "8c", 0, 0, 0], ["Ca", "4b", 0, 0.25, 0.625], ["O", "16f", 0.1488, 0.0456, 0.8233]], "relaxed_in": "r²SCAN", "starting_structure": "a calculated one from the Materials Project"}, "ground_state": {"method": "r²SCAN", "program": "our DFT code", "energy_above_hull_meV_per_atom": 0, "magnetic_order": "none"}, "notes_on_the_results": {"notes": ["Aligned by the mean electrostatic potential, HSE06's valence-band top lies 0.92 eV below r²SCAN's, and its conduction-band bottom 0.26 eV above r²SCAN's, whose gap is 1.30 eV with the supercell's settings. Unless it is said below, a deep level stays put while those edges move, so its depth changes by that edge's shift.", "It isn't clear whether one of its orbitals shifts with a band edge from r²SCAN to HSE06, which leaves its donor level (between 1.46 and 2.48 eV below the conduction-band bottom), its formation energy, its level (+3/+2), its level (+2/+1) and its level (−1/−2) unsettled.", "At a charge of −2, its 8 nearest O (at first 2.47 to 2.50 Å away) move about 0.15 Å outwards. At a charge of −1, with one unpaired electron and 67% of the atoms' spin on four O, its 8 nearest O (at first 2.47 to 2.50 Å away) move about 0.15 Å outwards. At a charge of +1, with one unpaired electron and 67% of the atoms' spin on three O, its 8 nearest O (at first 2.47 to 2.50 Å away) move by up to 0.3 Å outwards and 0.5 Å inwards, and two O have formed a bond of 1.43 Å. At a charge of +2, with two unpaired electrons and 66% of the atoms' spin on three O, its 8 nearest O (at first 2.47 to 2.50 Å away) move by up to 0.3 Å outwards and 0.5 Å inwards, and two O have formed a bond of 1.42 Å. At a charge of +3, with three unpaired electrons and 69% of the atoms' spin on three O, its 8 nearest O (at first 2.47 to 2.50 Å away) move by up to 0.3 Å outwards and 0.5 Å inwards, and two O have formed a bond of 1.42 Å.", "By these energies the crystal can't form from O₂ at 1000 K and 1 bar (−1.10 eV for O), so the growth that needs the least of that gas is taken, whether or not it is the best.", "At a charge of +1 the defect can capture an electron from the conduction-band bottom, which frees 1.32 eV. Its luminescence isn't settled, since its level (+1/0) turns on whether one of its orbitals moves with a band edge, which is in doubt, so these numbers are only for information. The atoms then move, by 8.1 amu^½ Å in mass-weighted distance, and give 0.12 eV to phonons, so the emission peaks at 1.19 eV. Of that relaxation, 0.06 eV is the correction for the cell's size, mostly for the ions' polarisation beyond it. The motion and its forces are only those within the cell. They relax too little within the cell for the phonons' energy to be told from noise, but by a classical estimate the band is 0.19 eV wide at half its height at 300 K. As it came, that energy is 58 meV, for a Huang–Rhys factor of 2.1, which is only for information. The two states' parabolas cross 2.9 eV up, which is the classical barrier to capture without light. Any error in HSE06's gap passes into these energies. This capture is at the level (+1/0), 1.16 eV above the valence-band top and 1.32 eV below the conduction-band bottom. That isn't among the levels above, since the state at a charge of 0 misses being stable by 0.15 eV where it comes nearest. In that state, its 8 nearest O (at first 2.47 to 2.50 Å away) move by up to 0.3 Å outwards and 0.5 Å inwards, and two O have formed a bond of 1.43 Å.", "The energy at a charge of +3 turns on whether one of its orbitals shifts with a band edge from r²SCAN to HSE06, so neither that nor its levels are settled. The closed shell at a charge of 0 came out unstable beside a stable open one, from whose structure it wasn't started. So a lower form or spin of it may have been missed, and its energy and levels aren't settled. That charge may be the lowest in mid-gap, so the energy there isn't settled. With the Fermi level at the valence-band top, Ag on Ca's site and a distant vacancy of Ag together cost 2.4 eV less, so there this vacancy may turn into such a pair. Whether a charge more positive than +2 is stable isn't known, since that turns on an energy that this method can't give.", "These numbers aren't settled, and are only for information. The charges that came out stable are +3, +2, +1, −1 and −2. With the Fermi level at the valence-band top, the formation energy came out at 5.26 eV at a charge of +4, 3.01 eV at +3, 3.64 eV at +2, 4.51 eV at +1, 5.67 eV at 0 and 6.54 eV at −1. Counted from the valence-band top, the runs put the level (+3/+2) at 0.63 eV, the level (+2/+1) at 0.87 eV, the level (+1/−1) at 1.02 eV and the level (−1/−2) at 1.61 eV. In mid-gap the formation energy came out at 5.30 eV.", "Each charge's spin was chosen at a k-point that splits degenerate levels, and in PBEsol unless another came close there, so a higher one may be the true one. HSE06 often makes so wide a gap too narrow, by a few tenths of an eV or, in the widest, by over 2 eV, so levels may lie further from one edge or both than is given, and one just inside the true gap may be missed. The edges' error also passes into the formation energies of charged states, and of those with a shallow or localised carrier.", "The remaining notes are on the crystal's structure and ground state.", "Learned potentials relaxed some other structures of this formula and put them higher, and DFT didn't calculate them, so one may still be lower."], "on_the_method": {"known_error": "This sort of defect wasn't checked systematically, but donors' levels deeper than 0.1 eV were 0.4 eV from measured ones on average, and anion vacancies' 0.6 eV; formation energies were 0.5 eV off for Schottky and Frenkel pairs, nearly all in halides, and a like calculation of neutral oxygen vacancies was 0.8 eV off."}}, "run_times": {"this_property": ["Our DFT code, r²SCAN single point (14 atoms, 4×4×4 k-mesh): 6 s on 4 vCPUs (Intel Xeon Platinum 8488C).", "Our DFT code, HSE06 single point with band energies (14 atoms, 5×5×5 k-mesh, bands at 2 k-points): 89 s on 16 vCPUs (Intel Xeon).", "Our DFT code, r²SCAN single point with band energies (14 atoms, 5×5×5 k-mesh, bands at 4 k-points): 15 s on 4 vCPUs (Intel Xeon).", "Our DFT code, r²SCAN DFPT Γ-point phonons, permittivity and Born charges with their ground state (14 atoms, 128 k-points, further k-points of its own for the field's response): 41 s on 16 vCPUs (AMD EPYC).", "pydefect, finite-size charge corrections, 67 runs: 2 to 5 s each on 4 vCPUs, summing to 2.6 min.", "Its runs, timed or not, include those on the perfect crystal, and any on an element, but not those behind its hull of competing phases."]}}